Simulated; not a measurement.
{"formula": "SrMn2(PO4)2", "space_group": "P-1", "property": "relaxed structure and formation energy", "method": {"name": "r²SCAN+U (U = 1.7 eV on Mn)", "program": "dft", "known_error": "On oxides and halides with a U in our tests, it missed measured formation enthalpies by 0.03 eV per atom and volumes by 1% on average. Its competing phases and elements may have used any of our builds. Put on one zero, their energies agreed within 0.13 meV per atom in nine of ten, but about one magnetic run in fifty ended in another state."}, "notes": ["The hull is built from a list of measured and predicted phases of these elements, in the same method. Most of those were relaxed by a learned potential and then loosely by DFT, which in a few left the potential's cell as it was.", "The energies of the metals with a U, and of O₂, F₂ and Cl₂, each have a shift that is fitted to measured formation enthalpies.", "A label such as Sr1 counts that element's sites, in the structure's order.", "The formation energy is relative to fcc Sr (ferromagnetic in r²SCAN, unlike the real metal; the moments lower that metal by about 8 meV per Sr atom), Mn's fitted energy, black P (measured enthalpies usually start from red P or else from white P, which lies higher) and O₂'s fitted energy.", "Our list of phases has no other structure of this formula, so none was compared.", "In our tests on oxides of divalent Mn or Ni, the gap in r²SCAN with a U was mostly too narrow, by up to 1.8 eV.", "r²SCAN+U can choose the wrong magnetic order, or give one to a crystal that really has none."], "structure": {"cell": {"a": 8.863, "b": 9.179, "c": 9.051, "alpha": 69.04, "beta": 89.92, "gamma": 89.34}, "sites": [["Sr", "2i", 0.2405, 0.198, 0.3172], ["Sr", "2i", 0.2637, 0.6141, 0.8951], ["Mn", "2i", 0.1042, 0.7423, 0.483], ["Mn", "2i", 0.216, 0.9006, 0.1138], ["Mn", "2i", 0.2635, 0.383, 0.6225], ["Mn", "2i", 0.424, 0.0083, 0.7459], ["P", "2i", 0.074, 0.5315, 0.2721], ["P", "2i", 0.0802, 0.9529, 0.7318], ["P", "2i", 0.4269, 0.2186, 0.9656], ["P", "2i", 0.4383, 0.7466, 0.5502], ["O", "2i", 0.0655, 0.8087, 0.6823], ["O", "2i", 0.0763, 0.9632, 0.2981], ["O", "2i", 0.0931, 0.3985, 0.4397], ["O", "2i", 0.0949, 0.4389, 0.7641], ["O", "2i", 0.1165, 0.8931, 0.9084], ["O", "2i", 0.1533, 0.4749, 0.1529], ["O", "2i", 0.1502, 0.6795, 0.2805], ["O", "2i", 0.2018, 0.0629, 0.6314], ["O", "2i", 0.3116, 0.6234, 0.5903], ["O", "2i", 0.3278, 0.1064, 0.0988], ["O", "2i", 0.3809, 0.2073, 0.8057], ["O", "2i", 0.3907, 0.8852, 0.402], ["O", "2i", 0.4151, 0.383, 0.9633], ["O", "2i", 0.4077, 0.8426, 0.9938], ["O", "2i", 0.4089, 0.3229, 0.469], ["O", "2i", 0.4532, 0.7999, 0.6936]], "relaxed_in": "r²SCAN+U (U = 1.7 eV on Mn)", "before_relaxation": {"source": "a calculated one from the Materials Project", "space_group": "P-1", "cell": {"a": 8.979, "b": 9.21, "c": 9.222, "alpha": 69.06, "beta": 89.35, "gamma": 89.68}, "sites": [["Sr", "2i", 0.2432, 0.2022, 0.3085], ["Sr", "2i", 0.2504, 0.6118, 0.8909], ["Mn", "2i", 0.1101, 0.7452, 0.4827], ["Mn", "2i", 0.2161, 0.894, 0.1109], ["Mn", "2i", 0.2617, 0.3733, 0.6235], ["Mn", "2i", 0.4285, 0.0074, 0.7478], ["P", "2i", 0.0734, 0.5312, 0.2751], ["P", "2i", 0.0805, 0.9555, 0.734], ["P", "2i", 0.4293, 0.2192, 0.9697], ["P", "2i", 0.4384, 0.745, 0.5539], ["O", "2i", 0.0687, 0.8135, 0.6796], ["O", "2i", 0.0764, 0.9636, 0.2941], ["O", "2i", 0.0906, 0.3954, 0.4389], ["O", "2i", 0.0936, 0.4334, 0.7599], ["O", "2i", 0.112, 0.8905, 0.9095], ["O", "2i", 0.1471, 0.4753, 0.1531], ["O", "2i", 0.155, 0.6769, 0.2843], ["O", "2i", 0.2032, 0.0694, 0.6392], ["O", "2i", 0.3133, 0.6188, 0.5923], ["O", "2i", 0.3444, 0.0886, 0.1042], ["O", "2i", 0.3878, 0.2081, 0.8105], ["O", "2i", 0.3902, 0.8848, 0.4094], ["O", "2i", 0.3915, 0.376, 0.9789], ["O", "2i", 0.4012, 0.8204, 0.9965], ["O", "2i", 0.408, 0.3201, 0.4677], ["O", "2i", 0.4511, 0.7959, 0.6976]]}}, "values": {"formation_energy_eV_per_atom": -2.712, "energy_above_hull_meV_per_atom": 0, "band_gap_eV": 3.97, "gap_is_direct": false, "least_direct_gap_eV": 4.01, "density_g_per_cm3": 3.74, "volume_Å3_per_atom": 13.22, "magnetic_order": "ferrimagnetic", "kind_of_order_is_decided_in_this_method": true, "net_moment_μB_per_formula_unit": 0.0, "dimensions_of_bonding": 3, "is_polar": false, "nearest_neighbours_Å": {"P–O": 1.5, "Mn–O": 2.08, "Sr–O": 2.38}, "neighbours": {"Sr1": "9 O at 2.53 to 2.99 Å [1 more O at 3.42 Å]", "Sr2": "9 O at 2.38 to 3.13 Å", "Mn1": "6 O (5 at 2.13 to 2.17 and 1 at 2.84 Å) [1 more O at 3.03 Å]", "Mn2 and Mn3": "5 O at 2.08 to 2.30 Å", "Mn4": "6 O (5 at 2.11 to 2.22 and 1 at 2.61 Å) [2 more O at 3.07 to 3.11 Å]", "P1, P2, P3 and P4": "4 O at 1.50 to 1.58 Å", "O1 and O16": "1 P at 1.55 Å, 1 Mn at 2.13 to 2.14 Å (P–O–Mn 139 to 140°) and 2 Sr at 2.62 to 2.73 Å", "O2, O3, O9 and O14": "1 P at 1.55 to 1.58 Å, 2 Mn at 2.13 to 2.30 Å and 1 Sr at 2.67 to 2.87 Å", "O4, O5 and O8": "1 P at 1.53 to 1.54 Å, 1 Mn at 2.08 to 2.19 Å (P–O–Mn 111 to 155°) and 1 Sr at 2.69 to 2.90 Å", "O6": "1 P at 1.52 Å and 2 Sr at 2.43 and 2.55 Å", "O7 and O11": "1 P at 1.54 to 1.55 Å and 2 Mn at 2.11 to 2.15 Å", "O10": "1 P at 1.55 Å, 2 Mn at 2.10 and 2.61 Å and 1 Sr at 2.53 Å", "O12": "1 P at 1.54 Å, 3 Mn (1 at 2.13, 1 at 2.84 and 1 at 2.99 Å) and 1 Sr at 2.99 Å", "O13": "1 P at 1.50 Å and 2 Sr at 2.38 and 3.13 Å", "O15": "1 P at 1.53 Å, 1 Mn at 2.10 Å (P–O–Mn 146°) and 1 Sr at 2.57 Å"}, "shortest_distances_of_other_pairs_Å": {"Mn–P": 2.99, "Sr–P": 3.21, "Mn–Mn": 3.29, "Sr–Mn": 3.66}, "lowest_mixture_of_other_formulas": [{"formula": "Mn3(PO4)2", "space_group": "P2_1/c", "share_of_atoms": 0.667, "formation_energy_eV_per_atom": -2.431, "structure_is_from": "the Materials Project"}, {"formula": "Sr3(PO4)2", "space_group": "R-3m", "share_of_atoms": 0.333, "formation_energy_eV_per_atom": -3.253, "structure_is_from": "the Materials Project"}], "energy_above_that_mixture_meV_per_atom": -7}, "notes_on_the_results": {"notes": ["DFT reaches this structure both by itself and after a learned potential has taken the relaxation's first steps. No distortion of lower symmetry was looked for, except any that an order of spins or orbitals brings, so the crystal may be unstable against one.", "Through its 9 O, Sr1 shares a face with 1 Mn, edges with 4 Mn and 3 P, and corners with 3 Sr, 1 Mn and 3 P. Through its 9 O, Sr2 shares edges with 1 Sr, 4 Mn and 3 P, and corners with 3 Sr and 3 P. Through its 5 to 6 O, each Mn shares a face with 0 to 1 Sr, edges with 1 to 3 Sr, 0 to 1 Mn and 0 to 1 P, and corners with 0 to 1 Sr, 2 to 4 Mn (Mn–O–Mn 101 to 157°) and 4 to 5 P. Through its 4 O, each P shares edges with 1 to 2 Sr and 0 to 1 Mn, and corners with 1 to 2 Sr and 4 to 5 Mn.", "The relaxed crystal is itself among the listed phases, one from the Materials Project, and the Materials Project or the COD lists a sample in its space group.", "Its opposed Mn moments are equal, as in an antiferromagnet, and it counts as ferrimagnetic only because no symmetry relates their sites.", "Occupations of the d shells' natural orbitals, out of 1 for each spin, with U = 1.7 eV on Mn: Mn1, majority 1.00 × 2, 0.99 × 3 and minority 0.09, 0.06, 0.04, 0.03, 0.02; Mn2, majority 1.00 × 2, 0.99 × 3 and minority 0.08, 0.06, 0.03 × 2, 0.02; Mn3, majority 1.00 × 2, 0.99 × 3 and minority 0.09, 0.05, 0.03 × 2, 0.02; Mn4, majority 1.00 × 3, 0.99 × 2 and minority 0.09, 0.06, 0.03 × 2, 0.02.", "The band gap is indirect, from the zone-boundary point k = (0.5, 0.5, 0) to Γ. Both edges of the gap belong to the spin of the positive moments. The least direct gap within one spin lies at Γ. Here k is in the reciprocal axes of the conventional cell."]}, "run_times": {"relaxation_and_ground_state": ["The learned potential PET-OMat, first guess at the structure, which DFT may not use (52 atoms): 16 s on 4 vCPUs (Intel Xeon).", "r²SCAN+U single point, 60 runs (spin-polarised): from 24 s (52 atoms, 3×3×3 k-mesh, light settings) to 2.8 min (104 atoms, 32 k-points) on 16 vCPUs (AMD EPYC), summing to 43 min.", "r²SCAN+U relaxation, 2 runs (52 atoms, spin-polarised): 41 s (12 k-points, 6 steps) and 1.8 min (3×3×3 k-mesh, 5 steps) on 16 vCPUs (AMD EPYC).", "r²SCAN+U single point with band energies, 2 runs (52 atoms, 64 k-points, spin-polarised): 1.7 min (bands at 14 k-points) and 2.6 min (bands at 68 k-points) on 16 vCPUs (AMD EPYC).", "Together these used 13 vCPU-hours."]}}